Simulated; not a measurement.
{"formula": "U2O3Cl4", "space_group": "C2/m", "property": "magnetic ground state among collinear orders", "method": {"name": "r²SCAN+rVV10", "program": "dft", "known_error": "On compounds of Ce, Yb and the actinides in our tests, it told rightly whether a magnet has a net moment or is an antiferromagnet in 29 of 41, and gave moments to 30 of 43 that have no magnetic order. Its competing phases and elements may have used any of our builds. Put on one zero, their energies agreed within 0.13 meV per atom in nine of ten, but about one magnetic run in fifty ended in another state."}, "notes": ["The moments are spins alone, and a site's is that within a sphere whose radius is about 0.4 of its atom's shortest bond.", "The values with spin–orbit coupling rest on a further run, with no atom moved and the spins started along c. All the others leave it out. A small change in an actinide's spin doesn't show that the coupling matters little.", "A partly filled 5f shell has several states in r²SCAN, and a calculation can end in one that is up to 0.1 eV per atom above the lowest, with another gap and another ranking of the magnetic orders.", "The moments on uranium are the spins alone, without the orbital moment, which opposes the spin and is usually as large or larger. The real moments on uranium, and their order, may be quite different, or they may vanish.", "r²SCAN puts the filled 5f levels of uranium too high and the empty ones too low, so the real gap may be much wider than r²SCAN's, as it was by 1.5 to 2 eV in our tests of three dioxides.", "With spin–orbit coupling a gap in r²SCAN+rVV10 is usually too narrow, so it needn't be nearer the real one than the gap without."], "caution": "Some of these results are doubtful; see the notes after them.", "values": {"magnetic_order": "antiferromagnetic", "kind_of_order_is_decided_in_this_method": true, "net_moment_μB_per_formula_unit": 0.0, "site_moments_μB": {"U": [0.9, -0.9]}, "with_spin_orbit": {"sizes_of_spin_moments_μB": {"U": 0.82}}, "without_it_on_the_same_k_points": {"sizes_of_spin_moments_μB": {"U": 0.9}}, "list_of_orders": [{"order": "the ground state's order (spins opposed in all of the U–U pairs at 4.08 Å, all at 4.10 Å, all at 4.35 Å and half at 5.23 Å)", "energy_meV_per_magnetic_atom": -10.4}, {"order": "spins opposed in all of the U–U pairs at 4.08 Å, all at 4.10 Å, none at 4.35 Å and half at 5.23 Å", "energy_meV_per_magnetic_atom": -9.9}, {"order": "spins opposed in all of the U–U pairs at 4.08 Å, none at 4.10 Å, all at 4.35 Å and half at 5.23 Å", "energy_meV_per_magnetic_atom": -8.3}, {"order": "spins opposed in all of the U–U pairs at 4.08 Å, none at 4.10 Å, none at 4.35 Å and half at 5.23 Å", "energy_meV_per_magnetic_atom": -7.8}, {"order": "parallel spins", "energy_meV_per_magnetic_atom": 0}]}, "structure": {"cell": {"a": 16.051, "b": 4.08, "c": 7.28, "beta": 119.79}, "sites": [["U", "4i", 0.0771, 0, 0.3245], ["O", "2a", 0, 0, 0], ["O", "4i", 0.4319, 0, 0.6822], ["Cl", "4i", 0.1021, 0, 0.7282], ["Cl", "4i", 0.2271, 0, 0.2823]], "relaxed_in": "r²SCAN+rVV10", "starting_structure": "a calculated one from the Alexandria database"}, "ground_state": {"method": "r²SCAN+rVV10", "program": "dft", "energy_above_hull_meV_per_atom": 42}, "notes_on_the_results": {"notes": ["By their coarse meshes of k-points, the list's energies can be several meV off.", "The crystal's relaxation moved far from the starting structure.", "The crystal lies 42 meV per atom above another structure of this formula, one from our own calculations in space group C2/m too but with its atoms arranged differently.", "Spins are opposed in all of the U–U pairs at 4.08 Å and in all at 4.10 Å. The pairs that O bridges at over 140° are U–O–U at 4.08 Å (173°) and 4.10 Å (180°), all opposed.", "This is the lowest state found from 18 collinear starts. The list's distances and energies, per U, are from rougher runs with fewer k-points, on the structure relaxed from parallel spins. With the two compared states relaxed and with the full k-points, this state lies 10.4 meV per U below parallel spins. The list leaves out further states, from −2.6 up."]}}